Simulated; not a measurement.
{"formula": "Ca2Zn5Ge3", "space_group": "Ibam", "property": "plasma frequency and Fermi velocity", "method": {"name": "r²SCAN", "program": "The DFT code and BoltzTraP2 26.3.1", "known_error": "In our tests on 28 metals, its plasma frequencies missed the measured ones by 13% in the median and were mostly too high, most of all in the magnets Fe and FeSn, at 1.7 and 2.6 times the measured."}, "notes": ["BoltzTraP2 interpolated the bands from 662 irreducible k-points. The sums over the Fermi surface are at 300 K, without spin–orbit coupling. The plasma frequency is Drude's, unscreened. All electrons are taken to have one mean free path λ, which isn't calculated. Correlations that make electrons heavier are left out."], "values": {"plasma_frequency_eV": 3.27, "rms_fermi_velocity_1e5_m_per_s": 6.75, "resistivity_times_mean_free_path_1e-16_ohm_m2": 33.3, "lowest_plasma_frequency_eV": 1.84, "highest_plasma_frequency_eV": 4.14, "resistivity_times_mean_free_path_along_best_axis_1e-16_ohm_m2": 21.4, "resistivity_times_mean_free_path_along_worst_axis_1e-16_ohm_m2": 90.9}, "structure": {"cell": {"a": 10.812, "b": 11.781, "c": 5.851}, "sites": [["Ca", "8j", 0.2456, 0.3755, 0], ["Zn", "4a", 0, 0, 0.25], ["Zn", "8g", 0, 0.2418, 0.25], ["Zn", "8j", 0.1313, 0.6293, 0], ["Ge", "4b", 0.5, 0, 0.25], ["Ge", "8j", 0.1429, 0.1233, 0]], "relaxed_in": "r²SCAN", "starting_structure": "a calculated one from the Alexandria database"}, "ground_state": {"method": "r²SCAN", "program": "dft", "energy_above_hull_meV_per_atom": 9, "magnetic_order": "none"}, "notes_on_the_results": {"notes": ["The plasma frequency is 4.14 eV along c, 3.40 along b and 1.84 along a, with a root mean square of 3.27. On their own k-mesh, these sums have 0.17 states per eV and atom at the Fermi level.", "The resistivity times λ is 21.4 × 10⁻¹⁶ Ω m² along c, 30.9 along b and 90.9 along a, with a harmonic mean of 33.3."]}, "run_times": {"this_property": ["r²SCAN single point with band energies, 7 runs (20 atoms, 144 k-points): from 35 s (bands at 106 k-points) to 2.6 min (bands at 662 k-points) on 16 vCPUs (Intel Xeon), summing to 9.6 min.", "BoltzTraP2, band interpolation and Boltzmann transport, 4 runs (20 atoms, 4 bands): from 3 s (51 irreducible k-points) to 5 s (662 irreducible k-points) on 4 vCPUs (Intel Xeon), summing to 16 s.", "Together these used 2.6 vCPU-hours."]}}